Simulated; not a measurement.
{"formula": "Sc3AgGa5", "space_group": "P-62m", "property": "electron–phonon coupling and superconductivity", "method": {"name": "Harmonic phonons and their coupling to the electrons by linear response in r²SCAN, without spin–orbit coupling, and then the isotropic Eliashberg equations, with an assumed μ* of 0.13, the conventional value (arXiv:cond-mat/9604124), which we take at the phonons' root mean square energy", "program": "dft", "known_error": "In our tests on 39 superconductors it gave 0.3 to 5.5 times the measured transition temperature, and typically 1.3 times, on 20 its λ was typically 1.5 times the value inferred from experiment, and a few metals that hardly superconduct, or don't, got transitions of up to 12 K."}, "notes": ["The mesh of phonons stands for a supercell 12 Å wide. The electrons' smearing of 0.4 eV, with which the phonons were calculated, can hide a weak charge-density wave. For the sums over the Fermi surface, the phonons and their coupling were interpolated onto a much denser mesh.", "Our own script gets the gap at 0 K, which is Δ and not 2Δ, from the isotropic transition by Mitrović's fit, the coherence length from that gap, and the penetration depth from λ and the plasma energy, as means over directions for a crystal without defects."], "caution": "Some of these results are doubtful; see the notes after them.", "values": {"electron_phonon_coupling_lambda": 0.83, "lambda_by_the_element_that_moves": {"Sc": 0.21, "Ag": 0.13, "Ga": 0.5}, "three_lowest_branches_share_of_lambda_percent": 31, "most_strongly_coupled_share_of_the_zone_that_gives_half_of_lambda_percent": 42, "superconducting_temperature_K": 6.3, "superconducting_temperature_at_other_mu_star_K": {"0.10": 8.0, "0.16": 4.8}, "superconducting_temperature_anisotropic_K": 7.9, "superconducting_temperature_by_mcmillans_formula_K": 6.7, "superconducting_temperature_by_allen_and_dynes_formula_K": 7.0, "superconducting_gap_meV": 1.0, "gap_spread_percent": 80, "london_penetration_depth_nm": 86, "coherence_length_nm": 39, "sommerfeld_coefficient_with_phonon_enhancement_mJ_per_K2_per_mol_of_formula_units": 22, "states_of_both_spins_at_fermi_level_per_eV_per_atom": 0.57, "plasma_energy_eV": 3.1, "root_mean_square_fermi_speed_1e6_m_per_s": 0.34, "coupling_weighted_logarithmic_mean_phonon_energy_meV": 14, "coupling_weighted_root_mean_square_phonon_energy_meV": 18, "lambda_times_mean_square_phonon_energy_meV2": 260, "phonon_energy_below_which_half_of_lambda_lies_meV": 14, "highest_phonon_energy_meV": 30}, "structure": {"cell": {"a": 6.668, "c": 4.158}, "sites": [["Sc", "3f", 0.4294, 0, 0], ["Ag", "1a", 0, 0, 0], ["Ga", "2d", "1/3", "2/3", 0.5], ["Ga", "3g", 0.748, 0, 0.5]], "relaxed_in": "r²SCAN", "starting_structure": "a guess, made by putting other elements into another crystal's structure, and relaxing or resizing it with learned potentials"}, "ground_state": {"method": "r²SCAN", "program": "dft", "energy_above_hull_meV_per_atom": 0, "magnetic_order": "none"}, "notes_on_the_results": {"notes": ["The density of states is averaged over much less than 0.1 eV, and a mean over that range differs from it.", "The anisotropic transition temperature is from equations that let the gap vary over the Fermi surface, and follow the density of states away from the Fermi level. At a quarter of that temperature, the middle 90% of the states at the Fermi level have gaps of 0.59 to 1.52 meV, a spread of 80% of their mean.", "With an eighth of the points on the mesh for the Fermi surface, λ comes out within 1%, and the transition within 0.1 K. The full mesh's density of states is within 3% of the converged one. The phonons' own mesh wasn't refined. At q = (0, 0, 0.5) and q = (0.5, 0, 0.5) in the reciprocal axes of the cell that is given, where a distortion would double the primitive cell, the phonons are merely interpolated, so an instability there could be missed.", "The Fermi level lies on a narrow peak, where the density of states is 43% above its mean over about 0.2 eV either way. The smeared phonons don't feel that peak, and scattering would wash it out, so λ may be too high."]}, "run_times": {"this_property": ["r²SCAN single point, 2 runs (9 atoms): 9 s (96 k-points) and 26 s (768 k-points) on 4 vCPUs (Intel Xeon).", "r²SCAN relaxation (9 atoms, 324 k-points, 2 steps): 25 s on 4 vCPUs (Intel Xeon).", "r²SCAN DFPT electron–phonon coupling with its ground state, Boltzmann resistivity and Eliashberg equations (9 atoms, 324 k-points, 12-point q-mesh, 6,144-point fine k- and q-mesh): 9.6 min on 60 vCPUs (Intel Xeon).", "Together these used 9.7 vCPU-hours."]}}